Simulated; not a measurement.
{"formula": "ScFeAl4", "space_group": "Pmma", "property": "electric field gradients and quadrupole couplings", "method": {"name": "r²SCAN", "program": "dft", "known_error": "In our tests on 74 crystals, none a known magnet or with a U, 83 quadrupole couplings lay typically 10% from the measured ones, but small ones can be far off, and in four salts with nearly degenerate d orbitals Fe's Mössbauer splittings were mostly 1.6 to 3 times too large."}, "notes": ["The gradients are for atoms at rest. Vzz is the tensor's principal value of largest size. A coupling is the size of eQVzz/h, for the isotope's tabulated quadrupole moment Q (Stone, IAEA, INDC(NDS)-0833, 2021). A site's number counts its element's sites in the structure's order.", "The gradients are those of the magnetic state, whose order, uneven filling of the orbitals or slight distortion can give a site a gradient or an asymmetry that the structure's symmetry forbids. Where it makes a site's atoms differ, the largest is given. An NQR line leaves out the hyperfine field of that order, which would split it.", "The remaining notes are on the crystal's structure and ground state.", "r²SCAN puts the magnetic metals Cr, Fe and Co too low in energy beside many of their compounds, so one that has been made can seem unstable, most of all where that element is among its competing phases.", "r²SCAN can give a metal moments that are too large, or that the real one lacks, and can choose the wrong order."], "caution": "Some of these results are doubtful; see the notes after them.", "values": {"sites": {"Sc": {"Vzz_1e21_V_per_m2": 3.0, "asymmetry": 0.85, "isotope": "45Sc", "quadrupole_coupling_size_MHz": 16.0, "highest_NQR_line_MHz": 3.16}, "Fe": {"Vzz_1e21_V_per_m2": 0.22, "asymmetry": 0.76}, "Al1": {"Vzz_1e21_V_per_m2": -4.88, "asymmetry": 0.07, "Vzz_axis": "towards a neighbouring Fe", "isotope": "27Al", "quadrupole_coupling_size_MHz": 17.3, "highest_NQR_line_MHz": 5.19}, "Al2": {"Vzz_1e21_V_per_m2": 1.83, "asymmetry": 0.51, "Vzz_axis": "along a", "isotope": "27Al", "quadrupole_coupling_size_MHz": 6.47, "highest_NQR_line_MHz": 1.85}, "Al3": {"Vzz_1e21_V_per_m2": 1.73, "asymmetry": 0.5, "Vzz_axis": "at 82° to its shortest bond (to Fe)", "isotope": "27Al", "quadrupole_coupling_size_MHz": 6.12, "highest_NQR_line_MHz": 1.76}}}, "structure": {"cell": {"a": 7.595, "b": 3.907, "c": 6.513}, "sites": [["Sc", "2e", 0.25, 0, 0.384], ["Fe", "2e", 0.25, 0, 0.7998], ["Al", "2a", 0, 0, 0], ["Al", "2f", 0.25, 0.5, 0.0481], ["Al", "4j", 0.0668, 0.5, 0.6889]], "relaxed_in": "r²SCAN", "starting_structure": "a calculated one from the Alexandria database"}, "ground_state": {"method": "r²SCAN", "program": "dft", "energy_above_hull_meV_per_atom": 91, "magnetic_order": "antiferromagnetic"}, "notes_on_the_results": {"notes": ["By Löwdin's projections, Al1's p orbital along the axis of Vzz holds 0.86 electrons, and the two across it 0.70 each on average; Al2's p orbital along the axis of Vzz holds 0.69 electrons, and the two across it 0.81 each on average; Al3's p orbital along the axis of Vzz holds 0.74 electrons, and the two across it 0.81 each on average. These counts move charge from anions to cations, so they compare only between sites with like neighbours, and to about 0.03 electron. In our tests an imbalance of under 0.2 electron followed the gradient poorly.", "At Sc and Fe, a coarser mesh of k-points may change the gradient by up to a quarter, or by 0.04 × 10²¹ V/m² where it is small.", "Where the asymmetry is near 1, Vzz's sign and axis say little."]}, "run_times": {"this_property": ["r²SCAN single point with electric field gradients, 2 runs (24 atoms, spin-polarised): 36 s (240 k-points) and 58 s (490 k-points) on 16 vCPUs (AMD EPYC).", "r²SCAN single point (24 atoms, 240 k-points, spin-polarised): 38 s on 16 vCPUs (AMD EPYC).", "Together these used 35 vCPU-minutes."]}}